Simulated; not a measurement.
{"formula": "SrPdTeO6", "space_group": "P312", "property": "spin–orbit splittings at the band edges", "method": {"name": "r²SCAN with spin–orbit coupling", "program": "dft", "known_error": "In our tests on 11 semiconductors with no atom heavier than tellurium, r²SCAN's split-off energies were typically 5% under the measured ones (in Carrier and Wei, arXiv:cond-mat/0403409), while its gaps are usually too narrow, and its spin splittings have had only one test against measurement (Sakano et al., arXiv:1205.3005)."}, "notes": ["The bands, and so the gap, were made self-consistent with spin–orbit coupling, with no atom moved.", "Coordinates of k are in the reciprocal axes of the conventional cell.", "The remaining notes are on the crystal's structure and ground state.", "In our tests on compounds of Rh, Ir, Pd, Pt or Au with oxygen or a halogen, the gap in r²SCAN was typically 30 to 50% narrower than HSE06's, which may itself be too wide."], "structure": {"cell": {"a": 5.193, "c": 5.425}, "sites": [["Sr", "1a", 0, 0, 0], ["Pd", "1d", "1/3", "2/3", 0.5], ["Te", "1f", "2/3", "1/3", 0.5], ["O", "6l", 0.3756, 0.0094, 0.7004]], "relaxed_in": "r²SCAN", "starting_structure": "a calculated one, made by putting other elements into a structure from the Materials Project or the Crystallography Open Database and relaxing it with the learned potential PET-OMat"}, "values": {"r²SCAN_gap_without_the_coupling_eV": 2.11, "r²SCAN_gap_with_the_coupling_eV": 2.06, "valence_top_at": "near k = (0.33, 0.33, 0.04)", "conduction_bottom_at": "near k = (0.67, −0.33, 0.17)", "valence_spin_splitting_meV": 94, "conduction_spin_splitting_meV": 10}, "ground_state": {"method": "r²SCAN", "program": "dft", "energy_above_hull_meV_per_atom": 0, "magnetic_order": "none"}, "notes_on_the_results": {"notes": ["Without the coupling, neither edge is a threefold level that lies clear of the other bands, so no split-off energy is given.", "Spins at the valence edge: the band's two branches lie 94 meV apart, with their spins along [0 0 1]. The edge is a valley away from the k-points at which time reversal makes them meet, so it has no linear coefficient. Of such points the band comes nearest to the edge at M, 109 meV lower, near which its branches part by 2αk, with α of 0.20 eV Å along [0 1 0] and next to nothing across it.", "Spins at the conduction edge: the band's two branches lie 9.8 meV apart. The edge is a valley away from the k-points at which time reversal makes them meet, so it has no linear coefficient. Of such points the band comes nearest to the edge at L, 149 meV higher, near which its branches part by 2αk, with α of 0.09 eV Å along [0 3 −1] and next to nothing across it."]}, "run_times": {"this_property": ["r²SCAN+SOC single point with band energies (9 atoms, 81 k-points, with a search for the band edges over many further k-points): 17 s on 16 vCPUs (AMD EPYC)."]}}